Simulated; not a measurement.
{"material": "Fm-3m ScS(100) on I4₁/amd MoB(001)", "family": "joints between two conductors", "design": {"substrate": "MoB", "film": "ScS", "fit": 1}, "method": "One abrupt interface between two stoichiometric slabs in vacuum, at 0 K, with the film strained to the substrate. Indices are on the axes of each space group's standard setting. Each crystal was relaxed beforehand in r²SCAN+rVV10 in VASP. The learned potential PET-MAD ranked its faces and endings, and with D3 chose the arrangement, and but for magnetic metals and some other magnets set the film's thinning and inner displacements and each slab's far face, which DFT holds as they are. r²SCAN+rVV10 in our DFT code (PAW, 480 eV, dipole correction) relaxed up to 6 Å on each side of the interface, and the same atoms of each slab alone, for up to three pairs of endings. The values are those of the pair with the highest work of separation less the cost of its two cuts, which is the potential's less what the bare slabs gain in DFT.", "check_against_measurements": {"summary": "The works were compared with published values for 30 pairs. The 6 pairs of solid elements, whose values rest on estimated surface energies, were 0.27 J/m² off (root mean square), but the 24 of a metal on a carbide, nitride or boride, mostly measured as liquid drops and then raised by 28% (the median by which the solid metals' calculated surface energies exceed their liquids' measured surface tensions), were 1.3 J/m² too high on average, and their differences hardly beat predicting none (1.15 against 1.26 J/m²). The work functions of 41 faces, nearly all of elements, were 0.31 eV off, and 0.11 eV too low on average. Works between other compounds, and the distance, are unchecked. About a fifth of the library was added after this comparison: most of its magnets, ordered alloys and semimetals, every crystal of over 24 atoms, and those with Pr, Nd or a noble gas.", "properties": {"work of separation": {"bar": "missed, with an error in a change of 1.18 J/m², against a bar of 0.45 and 1.44 for predicting no change", "least_change_taken_as_resolved": "1.45 J/m²"}, "contact potential": {"bar": "missed, with an error in a change of 0.41 eV, against a bar of 0.30 and 0.82 for predicting no change", "least_change_taken_as_resolved": "0.45 eV"}}}, "warnings": ["Nothing tests how far the two crystals would react in time, or whether this interface could be grown. Other faces, endings or oxygen contents can give very different values."], "substrate": {"formula": "MoB", "space_group": "I4_1/amd", "lattice_lengths_A": [3.115, 3.115, 16.951], "face": "(001)", "cells_in_the_ending": 1, "outer_planes_before_relaxing": "B, Mo at 0.7 Å, Mo at 2.5 Å", "on_the_relaxed_bare_face": "each element's outermost atom lies at a depth of 0.0 Å for B and 0.4 Å for Mo", "bare_work_function_eV": 4.67}, "film": {"formula": "ScS", "space_group": "Fm-3m", "lattice_lengths_A": [5.205, 5.205, 5.205], "face": "(100)", "cells_in_the_ending": 1, "outer_planes_before_relaxing": "ScS, ScS at 2.6 Å", "on_the_relaxed_bare_face": "each element's outermost atom lies at a depth of 0.0 Å for S and 0.3 Å for Sc", "note": "The lattice lengths are the unstrained crystal's, and the bare levels the strained film's.", "bare_work_function_eV": 2.75}, "fit": "9 cells of ScS(100) on 13 of MoB(001), with [01-1] along [2-30], in 126.1 Å² and 246 atoms; the film is strained by +1.7% and +1.7% in the plane and −0.3% along its normal", "values": {"work_of_separation_J_per_m2": 1.83, "shortest_distance_across_A": 2.34, "contact_potential_eV": -1.91}, "standard_errors": {}, "definitions": {"work_of_separation_J_per_m2": "The energy to part the interface into two relaxed slabs, with the film still strained.", "shortest_distance_across_A": "The shortest distance between an atom of the substrate and one of the film.", "contact_potential_eV": "The film's work function less the substrate's, on the bare faces that join."}, "search": ["the learned potential PET-MAD, with D3's dispersion, relaxed 32 placings, and has a work of separation of 2.12 J/m² for this one", "MoB ends, before relaxing and in one cell of its face, in B, Mo at 0.7 Å, Mo at 2.5 Å", "ScS ends, before relaxing and in one cell of its face, in ScS, ScS at 2.6 Å"], "other_endings": [], "bonding": "shortest distance across 2.34 Å (Sc–B, the film's atom first); contacts within 1.17 times their covalent radii and 0.7 Å of both atoms' shortest: Sc–B 11.1 per nm² at 2.34–2.89 Å, Sc–Mo 6.3 per nm² at 2.67–2.99 Å, S–Mo 0.8 per nm² at 3.02 Å", "structure": {"cell_A": [[-9.345, -6.23, 0.0], [6.23, -9.345, 0.0], [0.0, 0.0, 38.4]], "symbols": "B Mo Mo B B Mo Mo B B Mo Mo B B Mo Mo B B Mo Mo B B Mo Mo B B Mo Mo B B Mo Mo B B Mo Mo B B Mo Mo B B Mo Mo B B Mo Mo B B Mo Mo B B Mo Mo B B Mo Mo B B Mo Mo B B Mo Mo B B Mo Mo B B Mo Mo B B Mo Mo B B Mo Mo B B Mo Mo B B Mo Mo B B Mo Mo B B Mo Mo B B Mo Mo B B Mo Mo B B Mo Mo B B Mo Mo B B Mo Mo B B Mo Mo B B Mo Mo B B Mo Mo B B Mo Mo B B Mo Mo B B Mo Mo B B Mo Mo B B Mo Mo B B Mo Mo B Sc S Sc S Sc S Sc S Sc S Sc S Sc S Sc S Sc S Sc S Sc S Sc S Sc S Sc S Sc S Sc S Sc S Sc S Sc S Sc S Sc S Sc S Sc S Sc S Sc S Sc S Sc S Sc S Sc S Sc S Sc S Sc S Sc S Sc S Sc S Sc S Sc S Sc S Sc S Sc S Sc S Sc S Sc S Sc S Sc S", "substrate_atoms": 156, "positions_from_the_learned_potential_A": [[-4.67, -9.34, 7.04], [-3.12, -7.79, 7.37], [-4.67, -9.35, 9.27], [-3.12, -7.79, 9.9], [-4.67, -7.79, 10.97], [-3.12, -6.23, 11.67], [-4.67, -7.79, 13.46], [-3.11, -6.23, 14.16], [-6.23, -7.79, 15.2], [-4.65, -6.22, 15.89], [-6.23, -7.78, 17.69], [-4.68, -6.22, 18.27], [-4.67, -6.23, 7.04], [-3.12, -4.67, 7.37], [-4.67, -6.23, 9.27], [-3.12, -4.67, 9.9], [-4.67, -4.67, 10.97], [-3.12, -3.11, 11.67], [-4.66, -4.68, 13.45], [-3.11, -3.11, 14.15], [-6.23, -4.67, 15.19], [-4.67, -3.13, 15.85], [-6.23, -4.68, 17.71], [1.54, -12.45, 18.08], [-1.56, -12.46, 7.04], [-0.0, -10.9, 7.37], [-1.56, -12.46, 9.27], [-0.0, -10.9, 9.9], [-1.56, -10.9, 10.97], [-0.0, -9.34, 11.67], [-1.56, -10.9, 13.46], [0.0, -9.34, 14.15], [-3.11, -10.89, 15.21], [-1.53, -9.32, 15.87], [-3.08, -10.92, 17.74], [-1.58, -9.34, 18.1], [-1.56, -9.34, 7.04], [-0.0, -7.79, 7.37], [-1.56, -9.35, 9.27], [-0.0, -7.79, 9.9], [-1.56, -7.79, 10.97], [-0.0, -6.23, 11.67], [-1.56, -7.79, 13.44], [0.01, -6.23, 14.16], [-3.12, -7.8, 15.21], [-1.55, -6.26, 15.87], [-3.15, -7.78, 17.73], [-1.58, -6.19, 18.11], [-1.56, -6.23, 7.04], [-0.0, -4.67, 7.37], [-1.56, -6.23, 9.27], [-0.0, -4.67, 9.9], [-1.56, -4.67, 10.97], [-0.0, -3.11, 11.67], [-1.55, -4.67, 13.46], [0.0, -3.12, 14.17], [-3.1, -4.68, 15.21], [-1.57, -3.09, 15.88], [-3.11, -4.66, 17.77], [-1.54, -3.11, 18.18], [-1.56, -3.11, 7.04], [-0.0, -1.56, 7.37], [-1.56, -3.12, 9.27], [-0.0, -1.56, 9.9], [-1.56, -1.56, 10.97], [-3.12, -15.57, 11.67], [-1.56, -1.56, 13.45], [6.22, -9.35, 14.15], [3.1, -10.89, 15.21], [4.68, -9.38, 15.88], [3.1, -10.91, 17.79], [4.65, -9.36, 18.18], [1.56, -12.46, 7.04], [3.11, -10.9, 7.37], [1.56, -12.46, 9.27], [3.11, -10.9, 9.9], [1.56, -10.9, 10.97], [3.11, -9.34, 11.67], [1.56, -10.9, 13.45], [3.11, -9.34, 14.17], [-0.0, -10.91, 15.2], [1.53, -9.32, 15.89], [0.0, -10.92, 17.69], [1.53, -9.35, 18.21], [1.56, -9.34, 7.04], [3.11, -7.79, 7.37], [1.56, -9.35, 9.27], [3.11, -7.79, 9.9], [1.56, -7.79, 10.97], [3.11, -6.23, 11.67], [1.56, -7.78, 13.45], [3.11, -6.23, 14.17], [0.01, -7.78, 15.16], [1.56, -6.23, 15.91], [-0.03, -7.75, 18.01], [1.56, -6.23, 18.23], [1.56, -6.23, 7.04], [-6.23, -10.9, 7.37], [1.56, -6.23, 9.27], [3.11, -4.67, 9.9], [1.56, -4.67, 10.97], [-6.23, -9.34, 11.67], [1.55, -4.68, 13.45], [-6.24, -9.35, 14.15], [-0.0, -4.67, 15.2], [1.58, -3.14, 15.89], [0.02, -4.65, 17.66], [1.59, -3.12, 18.21], [1.56, -3.11, 7.04], [-6.23, -7.79, 7.37], [1.56, -3.12, 9.27], [-6.23, -7.79, 9.9], [-7.79, -7.79, 10.97], [-6.23, -6.23, 11.67], [-7.79, -7.79, 13.45], [-6.22, -6.23, 14.16], [0.01, -1.57, 15.21], [-7.8, -6.22, 15.85], [0.01, -1.56, 17.78], [-7.78, -6.24, 18.08], [-7.79, -6.23, 7.04], [-6.23, -4.67, 7.37], [-7.79, -6.23, 9.27], [-6.23, -4.67, 9.9], [-1.56, -14.02, 10.97], [-0.0, -12.46, 11.67], [-1.56, -14.01, 13.45], [-0.01, -12.46, 14.16], [-3.13, -14.02, 15.21], [-1.58, -12.47, 15.89], [-3.11, -14.04, 17.77], [-1.56, -12.48, 18.27], [4.67, -9.34, 7.04], [-3.12, -14.02, 7.37], [4.67, -9.35, 9.27], [-3.12, -14.02, 9.9], [4.67, -7.79, 10.97], [-3.12, -12.46, 11.67], [4.67, -7.79, 13.46], [-3.12, -12.46, 14.16], [3.11, -7.79, 15.2], [-4.68, -12.44, 15.87], [3.1, -7.81, 17.65], [-4.66, -12.51, 18.12], [-4.67, -12.46, 7.04], [-3.12, -10.9, 7.37], [-4.67, -12.46, 9.27], [-3.12, -10.9, 9.9], [-4.67, -10.9, 10.97], [-3.12, -9.34, 11.67], [-4.67, -10.9, 13.44], [-3.12, -9.35, 14.17], [3.11, -4.69, 15.17], [-4.7, -9.37, 15.87], [3.14, -4.71, 17.99], [-4.66, -9.35, 18.1], [-3.62, -11.95, 31.08], [3.13, -5.2, 31.36], [3.13, -5.2, 28.69], [-3.62, -11.95, 28.62], [-3.62, -11.95, 26.09], [3.13, -5.2, 26.09], [3.12, -5.19, 23.47], [-3.65, -11.95, 23.46], [-3.59, -12.03, 20.33], [3.15, -5.14, 20.77], [2.61, -7.8, 31.08], [0.02, -7.28, 31.36], [0.02, -7.28, 28.69], [2.61, -7.8, 28.62], [2.61, -7.79, 26.09], [0.01, -7.28, 26.09], [0.02, -7.29, 23.47], [2.61, -7.77, 23.42], [2.53, -7.9, 20.28], [-0.02, -7.35, 20.75], [-0.5, -9.87, 31.08], [-3.1, -9.35, 31.36], [-3.1, -9.36, 28.69], [-0.51, -9.88, 28.62], [-0.51, -9.87, 26.09], [-3.1, -9.35, 26.09], [-3.1, -9.35, 23.52], [-0.5, -9.86, 23.46], [-0.58, -9.96, 20.31], [-3.11, -9.36, 21.05], [-5.7, -8.84, 31.08], [1.05, -2.09, 31.36], [1.05, -2.09, 28.69], [-5.7, -8.84, 28.62], [-5.7, -8.83, 26.09], [1.05, -2.08, 26.09], [1.04, -2.1, 23.51], [-5.71, -8.84, 23.46], [-5.64, -8.76, 20.3], [1.04, -2.06, 20.99], [0.53, -4.68, 31.08], [-2.06, -4.16, 31.36], [-2.06, -4.16, 28.69], [0.53, -4.68, 28.62], [0.53, -4.68, 26.09], [-2.06, -4.16, 26.09], [-2.07, -4.17, 23.51], [0.53, -4.7, 23.42], [0.61, -4.59, 20.28], [-2.1, -4.17, 21.0], [-2.58, -6.76, 31.08], [-5.18, -6.24, 31.36], [-5.18, -6.24, 28.69], [-2.58, -6.76, 28.62], [-2.58, -6.76, 26.09], [-5.18, -6.24, 26.09], [-5.17, -6.24, 23.57], [-2.56, -6.76, 23.46], [-2.62, -6.69, 20.32], [-5.17, -6.24, 21.1], [-7.77, -5.72, 31.08], [5.21, -8.32, 31.36], [5.21, -8.32, 28.69], [-7.77, -5.72, 28.62], [-7.77, -5.72, 26.09], [5.21, -8.31, 26.09], [5.21, -8.3, 23.51], [-7.77, -5.73, 23.48], [-7.68, -5.69, 20.33], [5.24, -8.32, 20.99], [-1.54, -1.57, 31.08], [2.09, -10.39, 31.36], [2.09, -10.39, 28.69], [-1.54, -1.57, 28.62], [-1.54, -1.56, 26.09], [2.09, -10.39, 26.09], [2.11, -10.38, 23.51], [-1.54, -1.56, 23.46], [-1.54, -1.57, 20.36], [2.1, -10.44, 20.98], [-4.66, -3.64, 31.08], [-1.02, -12.47, 31.36], [-1.02, -12.47, 28.69], [-4.66, -3.65, 28.62], [-4.66, -3.64, 26.09], [-1.02, -12.47, 26.09], [-1.03, -12.46, 23.57], [-4.66, -3.63, 23.48], [-4.76, -3.69, 20.33], [-1.04, -12.48, 21.09]], "relaxed_positions_A": [[-4.67, -9.34, 7.04], [-3.12, -7.79, 7.37], [-4.67, -9.35, 9.27], [-3.12, -7.79, 9.9], [-4.67, -7.79, 10.97], [-3.12, -6.23, 11.67], [-4.67, -7.78, 13.46], [-3.11, -6.23, 14.17], [-6.23, -7.79, 15.21], [-4.67, -6.22, 15.9], [-6.23, -7.78, 17.74], [-4.65, -6.2, 18.3], [-4.67, -6.23, 7.04], [-3.12, -4.67, 7.37], [-4.67, -6.23, 9.27], [-3.12, -4.67, 9.9], [-4.67, -4.67, 10.97], [-3.12, -3.11, 11.67], [-4.67, -4.68, 13.45], [-3.11, -3.11, 14.16], [-6.23, -4.67, 15.2], [-4.68, -3.12, 15.86], [-6.23, -4.67, 17.74], [1.55, -12.45, 18.07], [-1.56, -12.46, 7.04], [-0.0, -10.9, 7.37], [-1.56, -12.46, 9.27], [-0.0, -10.9, 9.9], [-1.56, -10.9, 10.97], [-0.0, -9.34, 11.67], [-1.56, -10.9, 13.46], [0.0, -9.34, 14.16], [-3.11, -10.9, 15.22], [-1.54, -9.33, 15.88], [-3.1, -10.92, 17.74], [-1.58, -9.34, 18.13], [-1.56, -9.34, 7.04], [-0.0, -7.79, 7.37], [-1.56, -9.35, 9.27], [-0.0, -7.79, 9.9], [-1.56, -7.79, 10.97], [-0.0, -6.23, 11.67], [-1.56, -7.78, 13.45], [0.0, -6.23, 14.18], [-3.12, -7.79, 15.22], [-1.56, -6.24, 15.89], [-3.14, -7.77, 17.74], [-1.57, -6.18, 18.14], [-1.56, -6.23, 7.04], [-0.0, -4.67, 7.37], [-1.56, -6.23, 9.27], [-0.0, -4.67, 9.9], [-1.56, -4.67, 10.97], [-0.0, -3.11, 11.67], [-1.56, -4.67, 13.46], [0.0, -3.11, 14.18], [-3.11, -4.67, 15.22], [-1.56, -3.09, 15.88], [-3.13, -4.66, 17.75], [-1.55, -3.09, 18.19], [-1.56, -3.11, 7.04], [-0.0, -1.56, 7.37], [-1.56, -3.12, 9.27], [-0.0, -1.56, 9.9], [-1.56, -1.56, 10.97], [-3.12, -15.57, 11.67], [-1.56, -1.56, 13.45], [6.22, -9.35, 14.16], [3.11, -10.9, 15.21], [4.67, -9.36, 15.89], [3.1, -10.91, 17.77], [4.66, -9.37, 18.19], [1.56, -12.46, 7.04], [3.11, -10.9, 7.37], [1.56, -12.46, 9.27], [3.11, -10.9, 9.9], [1.56, -10.9, 10.97], [3.11, -9.34, 11.67], [1.56, -10.9, 13.45], [3.11, -9.34, 14.18], [-0.01, -10.9, 15.21], [1.54, -9.33, 15.89], [-0.0, -10.91, 17.74], [1.52, -9.34, 18.22], [1.56, -9.34, 7.04], [3.11, -7.79, 7.37], [1.56, -9.35, 9.27], [3.11, -7.79, 9.9], [1.56, -7.79, 10.97], [3.11, -6.23, 11.67], [1.56, -7.78, 13.46], [3.11, -6.23, 14.18], [0.0, -7.78, 15.21], [1.56, -6.23, 15.91], [-0.02, -7.76, 17.87], [1.56, -6.23, 18.22], [1.56, -6.23, 7.04], [-6.23, -10.9, 7.37], [1.56, -6.23, 9.27], [3.11, -4.67, 9.9], [1.56, -4.67, 10.97], [-6.23, -9.34, 11.67], [1.55, -4.67, 13.46], [-6.23, -9.35, 14.16], [0.0, -4.67, 15.22], [1.58, -3.13, 15.89], [0.01, -4.65, 17.73], [1.59, -3.12, 18.22], [1.56, -3.11, 7.04], [-6.23, -7.79, 7.37], [1.56, -3.12, 9.27], [-6.23, -7.79, 9.9], [-7.79, -7.79, 10.97], [-6.23, -6.23, 11.67], [-7.79, -7.79, 13.45], [-6.22, -6.23, 14.16], [0.0, -1.56, 15.21], [-7.79, -6.22, 15.85], [0.01, -1.55, 17.76], [-7.78, -6.24, 18.07], [-7.79, -6.23, 7.04], [-6.23, -4.67, 7.37], [-7.79, -6.23, 9.27], [-6.23, -4.67, 9.9], [-1.56, -14.02, 10.97], [-0.0, -12.46, 11.67], [-1.56, -14.01, 13.45], [-0.01, -12.46, 14.16], [-3.12, -14.02, 15.22], [-1.57, -12.47, 15.9], [-3.11, -14.03, 17.74], [-1.58, -12.48, 18.29], [4.67, -9.34, 7.04], [-3.12, -14.02, 7.37], [4.67, -9.35, 9.27], [-3.12, -14.02, 9.9], [4.67, -7.79, 10.97], [-3.12, -12.46, 11.67], [4.67, -7.79, 13.46], [-3.12, -12.46, 14.17], [3.11, -7.79, 15.22], [-4.67, -12.45, 15.89], [3.1, -7.81, 17.72], [-4.66, -12.51, 18.14], [-4.67, -12.46, 7.04], [-3.12, -10.9, 7.37], [-4.67, -12.46, 9.27], [-3.12, -10.9, 9.9], [-4.67, -10.9, 10.97], [-3.12, -9.34, 11.67], [-4.67, -10.9, 13.45], [-3.12, -9.34, 14.17], [3.11, -4.67, 15.21], [-4.69, -9.36, 15.88], [3.14, -4.7, 17.87], [-4.65, -9.35, 18.13], [-3.62, -11.95, 31.14], [3.13, -5.2, 31.42], [3.13, -5.2, 28.75], [-3.62, -11.95, 28.68], [-3.62, -11.95, 26.15], [3.13, -5.2, 26.15], [3.12, -5.19, 23.53], [-3.63, -11.95, 23.53], [-3.58, -12.05, 20.31], [3.16, -5.15, 20.87], [2.61, -7.8, 31.14], [0.02, -7.28, 31.42], [0.02, -7.28, 28.75], [2.61, -7.8, 28.68], [2.61, -7.8, 26.15], [0.01, -7.28, 26.15], [0.02, -7.29, 23.53], [2.61, -7.78, 23.5], [2.53, -7.84, 20.33], [-0.02, -7.32, 20.86], [-0.5, -9.88, 31.14], [-3.1, -9.36, 31.42], [-3.1, -9.36, 28.75], [-0.51, -9.88, 28.68], [-0.51, -9.87, 26.15], [-3.1, -9.35, 26.15], [-3.1, -9.35, 23.55], [-0.5, -9.87, 23.52], [-0.55, -9.94, 20.31], [-3.1, -9.35, 21.07], [-5.7, -8.84, 31.14], [1.05, -2.09, 31.42], [1.05, -2.09, 28.75], [-5.7, -8.84, 28.68], [-5.7, -8.84, 26.15], [1.05, -2.09, 26.15], [1.04, -2.09, 23.56], [-5.7, -8.84, 23.53], [-5.66, -8.76, 20.31], [1.05, -2.05, 21.05], [0.53, -4.68, 31.14], [-2.06, -4.17, 31.42], [-2.06, -4.17, 28.75], [0.53, -4.69, 28.68], [0.53, -4.68, 26.15], [-2.06, -4.16, 26.15], [-2.06, -4.17, 23.56], [0.53, -4.7, 23.5], [0.61, -4.64, 20.33], [-2.06, -4.14, 21.06], [-2.58, -6.76, 31.14], [-5.18, -6.24, 31.42], [-5.18, -6.24, 28.75], [-2.58, -6.76, 28.68], [-2.58, -6.76, 26.15], [-5.18, -6.24, 26.15], [-5.17, -6.25, 23.61], [-2.57, -6.76, 23.53], [-2.63, -6.66, 20.31], [-5.17, -6.24, 21.13], [-7.77, -5.72, 31.14], [5.21, -8.32, 31.42], [5.21, -8.32, 28.75], [-7.77, -5.72, 28.68], [-7.77, -5.72, 26.15], [5.21, -8.32, 26.15], [5.21, -8.31, 23.56], [-7.77, -5.72, 23.54], [-7.65, -5.66, 20.33], [5.21, -8.33, 21.06], [-1.54, -1.57, 31.14], [2.09, -10.4, 31.42], [2.09, -10.4, 28.75], [-1.54, -1.57, 28.68], [-1.54, -1.57, 26.15], [2.09, -10.39, 26.15], [2.11, -10.39, 23.56], [-1.54, -1.57, 23.53], [-1.54, -1.57, 20.3], [2.09, -10.43, 21.04], [-4.66, -3.65, 31.14], [-1.02, -12.47, 31.42], [-1.02, -12.47, 28.75], [-4.66, -3.65, 28.68], [-4.66, -3.64, 26.15], [-1.02, -12.47, 26.15], [-1.03, -12.46, 23.61], [-4.66, -3.64, 23.54], [-4.78, -3.71, 20.33], [-1.04, -12.47, 21.13]], "largest_force_eV_per_A": 0.045}, "run_times": ["structure search with the learned potential PET-MAD and D3 (246 atoms): 301 s on 16 vCPUs (AMD EPYC).", "r²SCAN+rVV10 relaxation of a slab in our DFT code, 3 runs (90 to 246 atoms): 109 to 1,218 s each on 16 vCPUs (Intel Xeon).", "r²SCAN+rVV10 single point of a slab in our DFT code (246 atoms): 1,074 s on 60 vCPUs (Intel Xeon).", "r²SCAN+rVV10 single point of a slab in our DFT code, 2 runs (90 to 156 atoms): 98 to 169 s each on 16 vCPUs (Intel Xeon)."]}